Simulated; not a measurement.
{"series": "The Zr adatom on Al3Zr (D023)", "what_changes": "the face", "about": "These values are gathered from the members' own records, and the series may have further members that aren't given here. A pair of members is compared in the methods that have both. The methods disagree on it if two put it in opposite orders, each by more than any stated margin, and it's otherwise too close to tell if one is within that margin. Signs are counted likewise. A percentage is null where the mean size is within the margin. Agreement between methods doesn't show that they're right.", "quantities": [{"quantity": "its migration barrier in the easiest direction, in eV", "methods_and_checks": ["Plane-wave DFT, on the structures of each member's meta-GGA, which began from a learned potential's search. PBEsol and RPBE are single points. A migration barrier is the highest saddle of the lowest route found on which the defect advances without end, over the lowest form that has the same atoms, which needn't lie on that route. The faces are bare and relaxed, and are ideal cuts unless a note says otherwise. A plane's energy here is the mean of an ideal cut's two sides, so a single face of another plane can be lower. This method missed its lab check. The main method differed from 11 measured barriers of a metal's own adatom, on faces of Al, Cu, Ir, Rh and W, by 22% on average (9 too high), and gave no value for 1 more. Our limit for passing is 20%. Vacancies, formation energies and compounds' faces are unchecked."], "members": [{"member": "(001)", "note": "Its cell has 80 sites. In r²SCAN the Zr adatom on (001) rests at 0 K as Zr on Al's site and Al adatom, which is 1.09 eV lower, and its barrier counts from there. In r²SCAN the Al adatom on (001) forms for under 0.15 eV, so in equilibrium this face wouldn't stay as it was cut.", "r²SCAN": 2.06, "PBEsol": 2.06, "RPBE": 1.88}, {"member": "(101)"}, {"member": "(103)"}, {"member": "(110)", "note": "Its cell has 96 sites. In r²SCAN the Zr adatom on (110) rests at 0 K as Zr on Al's site and Al adatom, which is 0.25 eV lower, and its barrier counts from there. From the route's own lowest form its barrier is 1.00 eV in r²SCAN.", "r²SCAN": 1.24, "PBEsol": 1.23, "RPBE": 1.18}, {"member": "(112)", "note": "Its cell has 60 sites. Some of its structures, but not all, have moments on the slab's held underside, and their magnetism lowers them by up to 0.23 eV in r²SCAN. So that much of its energies' differences may not be the defect's own. The search found other magnetic states, lower by up to 0.23 eV in r²SCAN. Their energies are used, but their structures weren't relaxed again. r²SCAN tends to overstate metals' magnetism.", "r²SCAN": 0.82, "PBEsol": 0.83, "RPBE": 0.8}]}, {"quantity": "its activation energy in the easiest direction, with its effective formation from the bulk at the exact composition, in eV", "methods_and_checks": ["Plane-wave DFT, on the structures of each member's meta-GGA, which began from a learned potential's search. PBEsol and RPBE are single points. A migration barrier is the highest saddle of the lowest route found on which the defect advances without end, over the lowest form that has the same atoms, which needn't lie on that route. The faces are bare and relaxed, and are ideal cuts unless a note says otherwise. A plane's energy here is the mean of an ideal cut's two sides, so a single face of another plane can be lower. This method missed its lab check. The main method differed from 11 measured barriers of a metal's own adatom, on faces of Al, Cu, Ir, Rh and W, by 22% on average (9 too high), and gave no value for 1 more. Our limit for passing is 20%. Vacancies, formation energies and compounds' faces are unchecked."], "members": [{"member": "(001)", "note": "Its cell has 80 sites. In r²SCAN the Zr adatom on (001) rests at 0 K as Zr on Al's site and Al adatom, which is 1.09 eV lower, and its barrier counts from there. In r²SCAN the Al adatom on (001) forms for under 0.15 eV, so in equilibrium this face wouldn't stay as it was cut.", "r²SCAN": 2.98, "PBEsol": 3.24, "RPBE": 2.72}, {"member": "(101)"}, {"member": "(103)"}, {"member": "(110)", "note": "Its cell has 96 sites. In r²SCAN the Zr adatom on (110) rests at 0 K as Zr on Al's site and Al adatom, which is 0.25 eV lower, and its barrier counts from there. From the route's own lowest form its barrier is 1.00 eV in r²SCAN.", "r²SCAN": 2.66, "PBEsol": 2.67, "RPBE": 2.44}, {"member": "(112)", "note": "Its cell has 60 sites. Some of its structures, but not all, have moments on the slab's held underside, and their magnetism lowers them by up to 0.23 eV in r²SCAN. So that much of its energies' differences may not be the defect's own. The search found other magnetic states, lower by up to 0.23 eV in r²SCAN. Their energies are used, but their structures weren't relaxed again. r²SCAN tends to overstate metals' magnetism.", "r²SCAN": 2.52, "PBEsol": 2.63, "RPBE": 2.4}]}]}